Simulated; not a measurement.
{"formula": "LaAlS3", "space_group": "P2_1/c", "property": "refractive index and optical absorption", "method": {"name": "r²SCAN by independent particles, moved to HSE06's gap, without excitons, local fields, phonons or spin–orbit coupling", "program": "dft", "known_error": "In our tests on 54 crystals with direct gaps over 1.2 eV, it missed the refractive index measured below the gap by 3% on average, while Abbe numbers were about a quarter too high, and absorption near the edge was often only half the measured."}, "notes": ["r²SCAN misplaces the f levels of La, so the transitions from or to them are unreliable.", "The onsets share the error of HSE06's gap. In our tests on 150 semiconductors to which it gave 1 to 4 eV, HSE06 missed the measured gap by 0.3 eV on average, and was up to about 1 eV too narrow in ionic ones.", "The remaining notes are on the crystal's structure and ground state.", "The gap in r²SCAN is typically 20 to 30% too narrow, by our tests."], "caution": "The crystal's structure or ground state is in some doubt; see the notes after the results.", "structure": {"cell": {"a": 8.88, "b": 7.291, "c": 8.169, "beta": 116.09}, "sites": [["La", "4e", 0.1252, 0.223, 0.0587], ["Al", "4e", 0.32, 0.6277, 0.9145], ["S", "4e", 0.0242, 0.5211, 0.7867], ["S", "4e", 0.253, 0.6887, 0.6104], ["S", "4e", 0.3877, 0.1841, 0.4522]], "relaxed_in": "r²SCAN", "starting_structure": "a calculated one from the Alexandria database"}, "values": {"refractive_index_at_long_wavelengths": 2.4, "electronic_permittivity": 5.78, "refractive_index_at_589_nm": 2.54, "refractive_index_at_589_nm_by_polarisation": {"along b": 2.5, "at 52° from c": 2.54, "at 26° from a": 2.58}, "birefringence_at_long_wavelengths": 0.081, "birefringence_at_589_nm": 0.086, "abbe_number": null, "onset_of_direct_absorption_at_1_per_μm_eV": 2.96, "onset_above_band_gap_eV": 0.38, "onset_of_direct_absorption_at_10_per_μm_eV": 3.69, "direct_absorption_at_589_nm_per_μm": 0, "efficiency_of_an_ideal_solar_cell_0.5_μm_thick_by_direct_absorption_percent": 6.1}, "ground_state": {"method": "r²SCAN", "program": "dft", "energy_above_hull_meV_per_atom": 92, "magnetic_order": "none"}, "notes_on_the_results": {"notes": ["Every transition is moved up by 0.51 eV, which makes the least direct gap 2.66 eV, as in HSE06. The band gap in HSE06 is 2.58 eV, and without phonons nothing is absorbed between the two.", "The transition across r²SCAN's least direct gap, at Γ, is weak: its Kane energy 2|p|²/m is 0.02 eV, as a mean over polarisations. The first transition at that point whose mean Kane energy is 1 eV or more lies 1.05 eV higher.", "Direct absorption that is under 1 per μm, but can still matter in a thick piece, begins at the least direct gap of 2.66 eV.", "Some polarisation reaches 1 per μm at 2.70 eV, and at 3.23 eV all of them do, a spread of 0.53 eV. The first polarisation lies along b and the last nearly perpendicular to the bc plane, 90° apart. In between, the strongest absorption falls back to 1.9 per μm, at 3.04 eV.", "Up to 10 eV, the mean ε₂, smoothed by 0.1 eV, has a peak of 9.1 at 6.5 eV.", "The mean index rises by 0.1219 from 656 to 486 nm, for an Abbe number of 12.6, which doesn't count, since the crystal absorbs at or near those wavelengths.", "Sunlight (AM1.5G) offers 5.2 mA/cm² above the band gap of 2.58 eV, of which a film 500 nm thick on a mirror, with no reflection at its front, absorbs 2.9 by direct transitions. With only the radiative loss of a perfect absorber with that gap, a film's efficiency would be 6.1%.", "The remaining notes are on the crystal's structure and ground state.", "Another structure of this formula, one built by analogy with a form of LaGaS₃, in space group Pna2_1, lies 91 meV per atom below the crystal."]}, "run_times": {"this_property": ["HSE06 single point with band energies (20 atoms, 24 k-points, bands at 4 k-points): 28 s on 16 vCPUs (AMD EPYC).", "r²SCAN single point with independent-particle optics (20 atoms, 36 k-points, 18-point k-mesh for the optics, 200 bands, k·p interpolation between the k-points): 2.2 min on 4 vCPUs (AMD EPYC).", "r²SCAN single point with independent-particle optics (20 atoms, 36 k-points, 1 k-point for the optics, 83 empty bands): 29 s on 4 vCPUs (AMD EPYC).", "Together these used 18 vCPU-minutes."]}}